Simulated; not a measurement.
{"material": "amorphous SiO₂/largely crystalline HfO₂ with an oxide layer of Sm, at 10.9×10¹⁴ cations/cm²", "family": "thinner and thicker dipole layers between amorphous silica and largely crystalline hafnia", "design": {"dopant": "Sm", "codopant": null, "share": 50, "cations": 12}, "added_cations_1e14_per_cm2": {"Sm": 10.88}, "method": "Learned potentials made this structure. NEP89 quenched the two films, and PET-MAD relaxed them, and then, with every mass set to 25 u, melted the middle of the stack at 5000 K, held it at 3200 K for 4.5 ps, cooled it to 1400 K in 9 ps and then to 100 K, and relaxed it. r²SCAN in our DFT code at 500 eV (PAW, Γ point, dipole correction) then relaxed it for up to 12 steps, towards 0.12 eV/Å. Atoms tagged 0 stayed where the potentials put them, and those tagged 2 moved as one body. The undoped stacks' and crystalline oxides' values were calculated beforehand in our DFT code, with the same PAW files. A threshold shift is the vacuum step of a blank, which is the same stack with a layer of HfO₂, less this stack's. The learned potential is poor for open 4f shells, so it melted Y in place of Sm, and only the DFT relaxation tells the two apart. There Sm is trivalent, with its 4f electrons held in the core, so their levels are left out of the gap. The blank's layer has as many cations as this one. What HSE06 adds to the blank is taken from a blank with eight. No cell was tested for whether bonds still join the silica to the hafnia.", "check_against_measurements": "At this dose the method failed its check. With La, Al and Y, mean shifts from the blank were 0.37 V off, where predicting no shift gives 0.29, though the three came out in the measured order. From the stack with no layer, which wasn't the check's zero, they were 0.20 V off. The measured values were interpolated or scaled from other doses, and the other elements and quantities are unchecked at this one. No measured shift was compared for Sm.", "limits": "There is no silicon channel, gate metal or fixed charge, and the layer was put at the interface by hand. The potentials have no explicit long-range electrostatics. PET-MAD's energies favour large dipoles more than r²SCAN's do, so it probably exaggerates differences between layers. The slab's free faces can set its gap. The melt's height is fixed by an assumed volume for each oxide, which the added thickness mostly repeats.", "note": "This is one small glass. Its step scatters from glass to glass by 0.6 to 1.2 V, depending on the layer, so only the mean of many is a prediction. A state's shares are as our DFT code divides it among the atoms, and another division would give other shares.", "caution": "Some of these results are doubtful; see the notes after them.", "zero_of_the_shifts": "The blank only adds HfO₂ to HfO₂, which should shift nothing, yet its vacuum step lies 0.41 ± 0.05 V from that of the stack with no layer, for an unknown cause. So the zero of these shifts is unsure by about that much, and those from the blank were mostly more negative than the measured ones.", "threshold_shift_of_all_cells_V": {"mean": -0.687, "standard_error": 0.083, "cells": 125, "mean_from_the_stack_with_no_layer": -0.275}, "r2SCAN": {"vacuum_step_hafnia_less_silica_eV": 0.073, "slab_gap_eV": 3.963, "highest_filled_state_shares": {"O": 0.94, "Si": 0.01, "Hf": 0.02, "Sm": 0.04}, "lowest_empty_state_shares": {"O": 0.66, "Si": 0.19, "Hf": 0.01, "Sm": 0.14}, "threshold_shift_V": -1.816, "largest_force_left_eV_per_angstrom": 1.093, "dopants": {"Sm": {"effective_coordination_number": 5.57, "oxygen_bond_angstrom": 2.332, "share_of_its_oxygens_on_Si": 0.47, "share_of_its_oxygens_on_Hf": 0.56}}, "Si_O_Si_bridges": 37, "oxygens_on_one_Si": 21, "O_O_bonds": 0}, "structure_from_the_learned_potentials": {"cell_angstrom": [10.5, 10.5, 31.0], "elements": "O O O O Si O O Si Si Si O O Si O O O O Si Si O O O O O Si Si O Si O O O O O Si Si Si O Si Si Si Si O O O O O O Si O O O O O O O O O O Si Si Si O O Si O O Si O O O Si O O O O O Hf O O Hf O O O O Hf O O O O O O O Hf O Hf O Hf O O Hf O O Hf Hf Hf Hf O Hf Hf O O Hf O O Hf O O O O O O Hf Hf O Hf O O O O O Hf Hf Hf O O Hf O Hf O O Hf O O O O O Sm Sm O Sm O O Sm O Sm O Sm O O O Sm O O O Sm O O O O Sm Sm O Sm Sm", "tags": "101101000001100010010001011001010111111110001101100101011110111010010001211112222122122111112211122211121112211212122121211121121212222212211222111111111111111111111111111111", "positions_angstrom": [[8.864, 6.005, 10.674], [8.428, 9.501, 7.588], [1.198, 2.414, 9.859], [9.392, 5.061, 13.057], [6.46, 1.243, 6.111], [6.958, 2.394, 9.986], [7.334, 5.438, 5.828], [0.918, 10.482, 6.626], [5.293, 10.36, 8.356], [8.407, 6.592, 6.287], [3.147, 2.494, 6.194], [7.946, 4.755, 17.186], [8.961, 7.619, 10.682], [2.041, 4.934, 6.165], [6.105, 4.55, 8.078], [6.341, 0.931, 7.704], [5.334, 0.159, 9.934], [0.314, 2.493, 8.438], [7.405, 8.448, 8.283], [1.596, 5.644, 10.874], [0.814, 1.424, 7.348], [8.409, 8.034, 5.456], [5.873, 8.886, 7.895], [4.896, 5.225, 10.354], [0.693, 5.272, 7.032], [5.609, 7.713, 13.801], [0.495, 8.884, 14.562], [3.574, 0.929, 6.24], [9.287, 2.164, 8.831], [4.594, 2.758, 9.997], [3.861, 0.274, 7.715], [5.647, 6.834, 12.398], [2.281, 0.068, 5.728], [1.196, 9.1, 9.378], [10.454, 4.363, 14.225], [5.901, 1.884, 16.304], [8.944, 8.25, 12.13], [1.389, 6.686, 9.751], [8.512, 2.04, 10.276], [1.676, 3.14, 17.795], [1.385, 1.27, 11.105], [7.872, 6.982, 7.779], [10.147, 10.115, 5.677], [5.003, 0.852, 5.442], [4.604, 7.027, 14.875], [2.366, 7.999, 9.637], [0.218, 3.897, 7.697], [5.657, 1.653, 10.609], [9.094, 3.343, 11.108], [9.927, 5.966, 6.261], [1.153, 6.205, 8.26], [2.8, 3.313, 16.621], [7.592, 0.254, 5.451], [1.43, 4.213, 13.58], [3.555, 4.084, 8.205], [5.743, 1.304, 12.172], [6.675, 7.686, 17.443], [2.819, 1.644, 11.78], [8.564, 4.734, 11.691], [6.264, 4.364, 6.446], [5.481, 5.303, 11.924], [1.35, 10.34, 10.315], [0.019, 7.892, 9.932], [4.898, 4.13, 9.119], [6.97, 4.652, 11.958], [6.743, 2.852, 5.997], [3.355, 4.049, 6.58], [5.729, 3.219, 15.433], [0.94, 9.397, 7.83], [4.732, 4.597, 5.891], [8.635, 9.6, 5.979], [7.76, 8.374, 9.871], [4.56, 9.686, 23.743], [9.322, 7.87, 16.413], [8.64, 0.976, 21.902], [3.196, 4.526, 21.938], [7.56, 6.337, 21.202], [7.329, 0.94, 25.503], [2.031, 9.684, 23.537], [0.789, 2.686, 25.125], [7.329, 7.942, 25.514], [7.272, 3.037, 20.257], [7.329, 4.435, 25.509], [4.886, 4.44, 25.551], [0.704, 8.822, 16.553], [4.886, 7.934, 25.554], [4.565, 2.688, 23.738], [5.974, 0.197, 20.83], [6.427, 8.129, 20.777], [0.892, 8.079, 21.105], [0.563, 0.933, 20.673], [3.991, 7.42, 19.169], [6.034, 2.687, 25.132], [9.808, 9.686, 23.746], [2.399, 2.75, 21.186], [3.768, 7.799, 21.802], [5.809, 1.906, 19.732], [4.887, 0.939, 25.554], [7.28, 6.195, 23.554], [6.033, 9.686, 25.135], [5.1, 0.664, 15.531], [5.865, 5.609, 20.215], [1.571, 9.964, 21.522], [0.784, 6.187, 25.128], [9.129, 2.76, 20.994], [1.91, 7.836, 19.293], [9.877, 0.052, 16.72], [3.446, 7.936, 24.023], [6.029, 6.187, 25.135], [8.685, 7.912, 21.917], [7.401, 1.357, 16.631], [8.693, 7.938, 24.036], [0.526, 9.174, 18.644], [7.279, 9.688, 23.55], [3.961, 6.066, 20.863], [4.563, 6.188, 23.735], [10.142, 4.44, 25.556], [4.354, 2.652, 20.586], [2.082, 7.94, 25.501], [0.345, 4.025, 17.508], [9.809, 6.19, 23.742], [10.203, 0.471, 18.816], [4.767, 9.174, 20.13], [2.974, 0.898, 21.955], [3.449, 4.438, 24.02], [2.774, 9.644, 19.977], [8.494, 10.077, 19.453], [2.036, 2.689, 23.537], [9.385, 2.317, 19.024], [2.083, 4.433, 25.494], [6.64, 5.875, 18.196], [3.451, 0.937, 24.02], [8.697, 4.439, 24.035], [10.142, 0.938, 25.554], [9.812, 2.69, 23.742], [0.788, 9.684, 25.127], [1.272, 7.03, 17.523], [8.7, 0.938, 24.032], [2.082, 0.934, 25.491], [8.751, 4.735, 21.862], [7.759, 9.698, 21.236], [2.033, 6.193, 23.541], [10.14, 7.935, 25.558], [7.285, 2.692, 23.548], [8.483, 10.282, 14.312], [2.258, 3.266, 19.274], [0.124, 0.694, 14.324], [4.029, 0.559, 13.532], [8.489, 0.634, 11.012], [3.261, 0.751, 16.931], [1.286, 1.514, 17.725], [5.22, 9.224, 13.288], [9.862, 5.978, 17.498], [5.167, 2.049, 17.77], [8.976, 2.888, 16.883], [4.901, 5.612, 17.25], [7.412, 10.023, 12.537], [10.282, 5.606, 15.255], [7.133, 7.895, 14.382], [2.334, 0.726, 14.845], [7.826, 9.56, 16.349], [2.064, 5.992, 20.121], [8.442, 6.241, 19.433], [4.958, 9.816, 18.294], [9.36, 7.425, 14.214], [0.326, 1.28, 12.27], [0.498, 3.668, 21.301], [2.689, 9.15, 16.835], [4.394, 4.544, 12.866], [4.507, 7.883, 17.007], [4.156, 4.637, 15.485], [9.923, 2.939, 14.826], [0.584, 5.818, 21.726], [2.564, 3.938, 11.825]]}, "structure_after_r2SCAN": {"cell_angstrom": [10.5, 10.5, 31.0], "elements": "O O O O Si O O Si Si Si O O Si O O O O Si Si O O O O O Si Si O Si O O O O O Si Si Si O Si Si Si Si O O O O O O Si O O O O O O O O O O Si Si Si O O Si O O Si O O O Si O O O O O Hf O O Hf O O O O Hf O O O O O O O Hf O Hf O Hf O O Hf O O Hf Hf Hf Hf O Hf Hf O O Hf O O Hf O O O O O O Hf Hf O Hf O O O O O Hf Hf Hf O O Hf O Hf O O Hf O O O O O Sm Sm O Sm O O Sm O Sm O Sm O O O Sm O O O Sm O O O O Sm Sm O Sm Sm", "tags": "101101000001100010010001011001010111111110001101100101011110111010010001211112222122122111112211122211121112211212122121211121121212222212211222111111111111111111111111111111", "positions_angstrom": [[8.794, 6.188, 10.577], [8.428, 9.501, 7.588], [1.342, 2.463, 9.719], [9.437, 5.339, 12.922], [6.46, 1.243, 6.111], [7.007, 2.282, 10.011], [7.334, 5.438, 5.828], [0.918, 10.482, 6.626], [5.293, 10.36, 8.356], [8.407, 6.592, 6.287], [3.147, 2.494, 6.194], [8.289, 5.266, 17.229], [8.972, 7.78, 10.653], [2.041, 4.934, 6.165], [6.105, 4.55, 8.078], [6.341, 0.931, 7.704], [5.354, 0.146, 9.938], [0.314, 2.493, 8.438], [7.405, 8.448, 8.283], [1.501, 5.744, 10.878], [0.814, 1.424, 7.348], [8.409, 8.034, 5.456], [5.873, 8.886, 7.895], [4.857, 5.252, 10.284], [0.693, 5.272, 7.032], [5.455, 7.827, 13.516], [0.609, 9.252, 14.223], [3.574, 0.929, 6.24], [9.287, 2.164, 8.831], [4.657, 2.746, 9.93], [3.861, 0.274, 7.715], [5.323, 6.97, 12.132], [2.281, 0.068, 5.728], [1.158, 9.176, 9.397], [10.441, 4.781, 14.153], [6.147, 2.431, 16.182], [9.058, 8.492, 12.036], [1.364, 6.76, 9.726], [8.58, 2.159, 10.342], [1.968, 3.708, 17.681], [1.554, 1.383, 10.978], [7.872, 6.982, 7.779], [10.147, 10.115, 5.677], [5.003, 0.852, 5.442], [4.566, 7.171, 14.69], [2.334, 8.084, 9.652], [0.218, 3.897, 7.697], [5.646, 1.646, 10.62], [9.057, 3.601, 10.978], [9.927, 5.966, 6.261], [1.153, 6.205, 8.26], [3.037, 3.659, 16.455], [7.592, 0.254, 5.451], [1.481, 4.705, 13.692], [3.555, 4.084, 8.205], [5.737, 1.383, 12.19], [7.193, 7.929, 17.459], [3.052, 1.495, 11.554], [8.533, 4.962, 11.635], [6.264, 4.364, 6.446], [5.401, 5.387, 11.837], [1.161, 10.423, 10.357], [-0.01, 7.971, 9.848], [4.898, 4.13, 9.119], [6.944, 4.885, 11.943], [6.743, 2.852, 5.997], [3.355, 4.049, 6.58], [6.241, 3.812, 15.38], [0.94, 9.397, 7.83], [4.732, 4.597, 5.891], [8.635, 9.6, 5.979], [7.74, 8.507, 9.861], [4.908, 10.68, 23.553], [9.753, 8.55, 16.384], [8.91, 1.978, 21.648], [3.396, 5.541, 21.781], [7.91, 7.286, 21.146], [7.677, 1.933, 25.313], [2.379, 10.678, 23.347], [1.137, 3.68, 24.935], [7.676, 8.936, 25.324], [7.612, 4.261, 19.747], [7.676, 5.428, 25.319], [5.233, 5.434, 25.361], [1.157, 9.528, 16.148], [5.233, 8.928, 25.364], [4.912, 3.682, 23.548], [6.386, 1.137, 20.404], [6.776, 9.066, 20.754], [1.418, 8.912, 20.677], [0.962, 1.29, 20.557], [4.535, 8.181, 19.025], [6.382, 3.68, 24.942], [10.155, 10.679, 23.556], [2.821, 3.689, 21.039], [3.978, 8.933, 21.61], [6.146, 2.976, 19.606], [5.235, 1.932, 25.364], [7.628, 7.188, 23.364], [6.38, 10.68, 24.945], [5.073, 1.434, 15.405], [6.194, 6.51, 20.374], [2.359, 10.616, 21.237], [1.131, 7.18, 24.938], [9.409, 3.745, 20.766], [2.432, 8.586, 18.753], [10.173, 0.729, 16.538], [3.794, 8.93, 23.832], [6.376, 7.181, 24.945], [9.092, 8.898, 21.739], [7.599, 1.814, 16.481], [9.041, 8.932, 23.846], [0.935, 9.815, 18.257], [7.626, 10.682, 23.36], [4.304, 7.081, 20.808], [4.91, 7.182, 23.545], [10.489, 5.434, 25.366], [4.809, 3.83, 20.533], [2.43, 8.933, 25.311], [0.684, 4.618, 17.43], [10.157, 7.184, 23.552], [10.617, 1.056, 18.774], [5.349, 9.995, 19.641], [3.422, 1.865, 21.724], [3.796, 5.431, 23.83], [3.414, 10.617, 19.434], [8.809, 10.615, 19.204], [2.383, 3.683, 23.347], [9.646, 2.841, 18.994], [2.43, 5.427, 25.304], [6.988, 6.168, 18.336], [3.798, 1.93, 23.83], [9.044, 5.432, 23.844], [10.49, 1.932, 25.364], [10.159, 3.684, 23.552], [1.135, 10.678, 24.937], [1.684, 7.623, 17.156], [9.047, 1.931, 23.842], [2.43, 1.928, 25.301], [9.109, 5.646, 21.736], [8.13, 10.631, 21.092], [2.38, 7.187, 23.351], [10.488, 8.928, 25.368], [7.632, 3.686, 23.358], [8.448, 10.32, 14.371], [2.723, 3.848, 19.079], [-0.113, 1.042, 14.148], [3.86, 0.704, 13.604], [8.777, 0.925, 11.346], [3.542, 1.223, 17.162], [1.503, 2.128, 17.726], [5.001, 9.365, 13.226], [10.17, 6.658, 17.497], [5.476, 2.652, 17.715], [9.255, 3.386, 16.785], [5.286, 5.995, 17.287], [7.322, 10.103, 12.567], [10.138, 5.941, 15.23], [7.009, 7.957, 13.915], [2.136, 0.622, 15.167], [8.141, 10.094, 16.974], [2.554, 6.821, 19.791], [8.836, 6.955, 19.447], [5.827, 10.263, 17.775], [9.316, 7.877, 14.251], [0.739, 2.019, 12.202], [0.813, 4.449, 20.925], [3.197, 9.503, 16.919], [4.393, 4.568, 12.806], [5.079, 8.199, 16.72], [4.42, 4.984, 15.373], [9.955, 3.306, 14.622], [0.955, 6.761, 21.441], [2.364, 3.986, 11.9]]}, "notes_on_the_results": {"known_limit": "Where our DFT code holds a lanthanide's 4f shell in the core, it uses pslibrary's PAW files with an added f projector. That projector was set by agreement with VASP, so a repeat in VASP isn't wholly independent. "}, "run_times": ["melt and quench of 2 cells with the learned potential PET-MAD, 64 runs (174 atoms): 2,109 to 6,602 s each on 4 vCPUs (AMD EPYC, Intel Xeon).", "r²SCAN relaxation in our DFT code, 126 runs (174 atoms): 210 to 1,578 s each on 16 vCPUs (AMD EPYC, Intel Xeon).", "HSE06 single point in our DFT code, 4 runs (174 atoms): 785 to 1,140 s each on 16 vCPUs (AMD EPYC, Intel Xeon)."]}